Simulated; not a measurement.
{"formula": "IrSn2", "space_group": "Fm-3m", "property": "phonon-limited electrical resistivity", "method": {"name": "Harmonic phonons and their coupling to the electrons by linear response in PBEsol, with spin–orbit coupling, and then the Boltzmann equation, whose result our own script scales to the converged plasma energy", "program": "dft", "known_error": "In our tests on 16 heavy metals it gave 0.6 to 1.3 times the measured resistivities, and typically 0.85 times."}, "notes": ["The mesh of phonons stands for a supercell 13 Å wide. The electrons' smearing of 0.4 eV, with which the phonons were calculated, can hide a weak charge-density wave. For the sums over the Fermi surface, the phonons and their coupling were interpolated onto a much denser mesh.", "The wire is a square one along an edge of the cubic cell, whose walls scatter every electron diffusely. Wires in other directions may differ: in our two tests on cubic metals, they gave up to 7% more in NiAl, and about twice as much in ReO₃.", "In our tests on 19 superconductors, which were without spin–orbit coupling, λ in PBEsol missed the value inferred from experiment by a factor of 1.4 on average.", "It's in PBEsol since we don't run r²SCAN's linear response with spin–orbit coupling."], "caution": "Some of these results are doubtful; see the notes after them.", "values": {"resistivity_300K_microohm_cm": 18, "resistivity_rise_300K_percent_per_K": 0.35, "resistivity_77K_microohm_cm": 3.5, "resistivity_of_8nm_wire_along_best_of_three_axes_300K_microohm_cm": 30, "current_weighted_mean_free_path_300K_nm": 7.3, "drude_lifetime_300K_fs": 9.2, "electronic_thermal_conductivity_by_wiedemann_franz_300K_W_per_m_K": 40, "plasma_energy_eV": 5.4, "root_mean_square_fermi_speed_1e6_m_per_s": 0.71, "states_of_both_spins_at_fermi_level_per_eV_per_atom": 0.47, "electron_phonon_coupling_lambda": 0.47, "transport_electron_phonon_coupling": 0.46, "phonon_energy_below_which_half_of_the_transport_coupling_lies_meV": 13, "phonon_energy_below_which_half_of_the_resistivity_at_77K_lies_meV": 11}, "structure": {"cell": {"a": 6.367}, "sites": [["Ir", "4a", 0, 0, 0], ["Sn", "8c", 0.25, 0.25, 0.25]], "relaxed_in": "r²SCAN", "starting_structure": "a measured one from the Crystallography Open Database"}, "ground_state": {"method": "r²SCAN", "program": "dft", "energy_above_hull_meV_per_atom": 0, "magnetic_order": "none"}, "notes_on_the_results": {"notes": ["The values aren't for the structure given, but for the one to which it relaxes again in PBEsol without spin–orbit coupling, where its volume is 0.9% smaller.", "The density of states is averaged over much less than 0.1 eV, and a mean over that range differs from it.", "In μΩ cm, the resistivity is 1207 times the transport coupling, λ_tr, over the square of the plasma energy in eV, times 0.98 for how fully 300 K excites the phonons, and times 0.99 for the rest: the current favours the states that scatter least, and the bands change within kT of the Fermi level. The rise with temperature and the value at 77 K are by Ziman's formula, which at 77 K lay 10 to 80% above the full Boltzmann equation in our tests.", "The mean free path isn't scaled to the converged plasma energy, and its convergence with the mesh for the Fermi surface wasn't checked. With an eighth of the points on the mesh for the Fermi surface, the resistivity comes out within 1%, and the wire's differs by under 1%. The full mesh's density of states is within 3% of the converged one. The phonons' own mesh wasn't refined. The phonons were calculated directly at none of the wavevectors that would double the primitive cell, so an instability there could be missed.", "The remaining notes are on the crystal's structure and ground state.", "Learned potentials relaxed some other structures of this formula and put them higher, and DFT didn't calculate them, so one may still be lower."]}, "run_times": {"this_property": ["PBEsol single point (3 atoms, 5×5×5 k-mesh): 3 s on 4 vCPUs (AMD EPYC).", "PBEsol relaxation, 2 runs (3 atoms, 4 steps): 4 s (8×8×8 k-mesh) and 7 s (15×15×15 k-mesh) on 4 vCPUs (AMD EPYC).", "PBEsol+SOC DFPT electron–phonon coupling with its ground state, Boltzmann resistivity and Eliashberg equations (3 atoms, 9×9×9 k-mesh, 3×3×3 q-mesh, 22×22×22 fine k- and q-mesh): 6.7 min on 60 vCPUs (AMD EPYC).", "Together these used 6.7 vCPU-hours."]}}